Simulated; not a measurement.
{"material": "amorphous Al₀.₈Ti₀.₂O₁.₆ on monolayer MoSe₂", "family": "amorphous insulators on monolayer channels", "design": {"channel": "MoSe2", "host": "Al", "guest": "Ti", "share": 0.2, "nitrogen": 0}, "what": "one periodic stack of amorphous Al₀.₈Ti₀.₂O₁.₆ and monolayer MoSe₂, with two interfaces", "formula": "Al44Mo12Ti11H8O92Se24", "method": "A stack is periodic, with one perfect trigonal prismatic sheet of 12 formula units between the two faces of a film of the insulator. The film was melted and quenched alone by the learned potential PET-MAD, with every mass set to 25 u, and four hydrogens on each face, which extra anions balance (two H₂O in an oxide). Restraints kept it within 21 Å, the anions apart, and each hydrogen on an anion near its face. That potential, with D3's dispersion, laid the sheet on the film and set the stack's height. Then r²SCAN+rVV10 relaxed its atoms for up to about eight steps at Γ, and r²SCAN at one other k-point lined up the sheet and the film's middle by the potentials at their atoms. The insulator's edges are medians over 6 cells of the glass alone, which PET-MAD quenched and r²SCAN relaxed. They are from PBE0 with 1/ε∞ of exact exchange, in one snapshot of PET-MAD's zero-point and 300 K vibrations. The sheet is cut from the 2H crystal, as r²SCAN+rVV10 relaxes that. Its edges are the free sheet's in HSE06, each moved as spin–orbit coupling moves r²SCAN's. The code is our DFT code, but for the crystal, the spin–orbit shifts and the glass's ε∞, which are VASP's.", "check_against_measurements": {"summary": "This method failed its check, against 20 barriers for holes by photoemission on MoS₂ and WS₂ of one or more layers. A change of insulator was 1.31 eV off (root mean square), where 0.5 was allowed and predicting no change gives 1.28. The values were 1.0 eV off, and the worst, one each of TiO₂ and ZnO, 2.5 eV. Three changes of channel on silica were 0.95 eV off, against 0.57. Six conduction edges by internal photoemission were from 0.4 eV too low to 1.4 eV too high. These figures are from before hydrogen was tethered to the anions in the melt. The channel's gap, which the barrier for electrons subtracts, is unchecked, as are the density, the permittivity and the bonds.", "properties": {}}, "caveats": ["The barriers rest on the dipoles of the film's faces, which the potential and the assumed amount of hydrogen set, and the standard errors leave that out. The potential feels no long-range field, and nothing keeps a film unpolarised. So a stack's barriers are for the film's middle, between faces whose own can differ by 2 eV. An insulator that is grown on a sheet may meet it quite differently, and its screening of the sheet's gap isn't included.", "A stack has a gap if r²SCAN gives it over 0.3 eV at its one k-point. The others are averaged in, and the mean is unsound if they are the majority.", "By our own rule, a cell is partly crystallised if its cations' strongest Bragg peak is over half a perfect crystal's. Glassy ones have 0.15 to 0.4 of it, and some lie between.", "The hybrid's gaps of these glasses can miss those of real films by about 2 eV either way. Silica's is 9.9 eV against a measured 8.9 (Afanas'ev and Stesmans, 2000).", "The quick quench leaves defects in some films, such as molecules of water, or silicon with under four anions."], "this_stack": {"electron_barrier_ev": 2.131, "hole_barrier_ev": 2.385, "r2scan_gap_at_one_k_point_ev": 1.981}, "mean_of_all_stacks": {"electron_barrier_ev": 1.258, "hole_barrier_ev": 3.256, "percent_with_a_gap": 100.0}, "partly_crystallised": false, "strongest_bragg_peak_of_the_cations": 0.195, "closest_pair_across_without_hydrogen": {"atoms": "Se–O", "angstrom": 2.95}, "hydrogens_on_no_anion": 0, "oxygens_with_two_or_more_hydrogens": 0, "quench_ps": 14.7, "structure_from_learned_potential": {"lattice_angstrom": [[11.46, 0.0, 0.0], [-5.73, 9.924, 0.0], [0.0, 0.0, 24.211]], "sites_fractional": [["Mo", 0.116, 0.6355, 0.0711], ["Se", 0.7847, 0.3048, 0.0016], ["Se", 0.7837, 0.3016, 0.1386], ["Mo", 0.2835, 0.9711, 0.0705], ["Se", 0.9479, 0.6351, 0.0039], ["Se", 0.9505, 0.6368, 0.1397], ["Mo", 0.1167, 0.1371, 0.0706], ["Se", 0.7859, 0.8048, 0.002], ["Se", 0.7836, 0.8052, 0.1388], ["Mo", 0.2839, 0.4707, 0.07], ["Se", 0.9516, 0.1382, 0.0017], ["Se", 0.9505, 0.1377, 0.1387], ["Mo", 0.4525, 0.8049, 0.0696], ["Se", 0.1171, 0.4709, 0.0019], ["Se", 0.1181, 0.4699, 0.1392], ["Mo", 0.4494, 0.303, 0.0693], ["Se", 0.1162, 0.9697, 0.0023], ["Se", 0.1181, 0.9713, 0.1396], ["Mo", 0.6186, 0.6385, 0.0697], ["Se", 0.2823, 0.3032, 0.0019], ["Se", 0.2842, 0.3046, 0.1385], ["Mo", 0.785, 0.9716, 0.0699], ["Se", 0.4515, 0.6368, 0.0011], ["Se", 0.4511, 0.6386, 0.1377], ["Mo", 0.6175, 0.1374, 0.0694], ["Se", 0.2817, 0.803, 0.0031], ["Se", 0.2857, 0.8038, 0.1377], ["Mo", 0.7838, 0.4692, 0.0711], ["Se", 0.4496, 0.1369, 0.0011], ["Se", 0.4507, 0.1375, 0.138], ["Mo", 0.9505, 0.804, 0.0714], ["Se", 0.6184, 0.4704, 0.0019], ["Se", 0.6153, 0.4693, 0.1372], ["Mo", 0.9511, 0.3041, 0.0704], ["Se", 0.6185, 0.9711, 0.0009], ["Se", 0.6181, 0.9717, 0.1373], ["O", 0.7913, 0.5821, 0.5247], ["Al", 0.4268, 0.571, 0.7865], ["O", 0.2952, 0.055, 0.5943], ["O", 0.5762, 0.98, 0.354], ["O", 0.9451, 0.0599, 0.4164], ["Ti", 0.4875, 0.6893, 0.2818], ["O", 0.601, 0.1432, 0.6635], ["Al", 0.6826, 0.7312, 0.8271], ["Al", 0.9403, 0.7257, 0.8404], ["O", 0.7934, 0.2303, 0.7992], ["O", 0.6548, 0.9262, 0.5927], ["O", 0.4265, 0.6582, 0.6229], ["O", 0.7922, 0.1219, 0.5021], ["O", 0.1, 0.265, 0.7012], ["O", 0.2764, 0.4133, 0.8092], ["O", 0.6899, 0.3371, 0.4802], ["O", 0.3491, 0.4475, 0.4963], ["O", 0.5827, 0.4829, 0.4564], ["Al", 0.7903, 0.7308, 0.5459], ["Al", 0.5453, 0.4193, 0.8393], ["Al", 0.1169, 0.9391, 0.6038], ["O", 0.9196, 0.5239, 0.656], ["Al", 0.239, 0.7396, 0.5058], ["Al", 0.1815, 0.8641, 0.7607], ["O", 0.0145, 0.4363, 0.7467], ["O", 0.2812, 0.8996, 0.264], ["O", 0.3815, 0.5028, 0.7173], ["Al", 0.4869, 0.0234, 0.7156], ["Al", 0.5813, 0.6056, 0.3986], ["O", 0.9138, 0.3924, 0.5157], ["Al", 0.6558, 0.3939, 0.4078], ["O", 0.2896, 0.3154, 0.5924], ["Al", 0.6066, 0.7481, 0.6144], ["O", 0.3915, 0.4559, 0.3889], ["Al", 0.936, 0.1928, 0.4543], ["O", 0.7771, 0.8878, 0.7931], ["Al", 0.1016, 0.1253, 0.3743], ["O", 0.5141, 0.1518, 0.7661], ["Al", 0.8836, 0.791, 0.6737], ["O", 0.4456, 0.8936, 0.662], ["Al", 0.6127, 0.4147, 0.5216], ["O", 0.8058, 0.7298, 0.8681], ["Al", 0.3639, 0.1588, 0.751], ["O", 0.1111, 0.7591, 0.3578], ["O", 0.1488, 0.5075, 0.3563], ["O", 0.903, 0.5695, 0.8132], ["O", 0.5999, 0.6661, 0.5478], ["O", 0.7196, 0.4174, 0.2623], ["Ti", 0.5197, 0.1044, 0.3915], ["O", 0.1765, 0.7068, 0.5837], ["O", 0.352, 0.6846, 0.7597], ["Ti", 0.9147, 0.7015, 0.3806], ["Al", 0.8734, 0.8934, 0.4414], ["O", 0.4411, 0.3989, 0.8951], ["O", 0.7729, 0.7542, 0.6177], ["O", 0.0521, 0.8721, 0.8007], ["Al", 0.4569, 0.6238, 0.5053], ["Al", 0.2654, 0.4415, 0.3427], ["O", 0.4769, 0.2424, 0.4108], ["Ti", 0.4806, 0.8341, 0.4052], ["O", 0.5003, 0.8377, 0.248], ["O", 0.5824, 0.5628, 0.8006], ["Al", 0.8947, 0.5242, 0.4875], ["O", 0.4072, 0.2874, 0.8021], ["O", 0.919, 0.2903, 0.4071], ["O", 0.5528, 0.0959, 0.5515], ["Al", 0.9743, 0.3113, 0.5631], ["O", 0.8681, 0.6822, 0.3098], ["Al", 0.983, 0.1095, 0.6631], ["O", 0.5236, 0.727, 0.8295], ["O", 0.8346, 0.669, 0.7251], ["O", 0.2195, 0.1925, 0.4291], ["Ti", 0.8875, 0.5491, 0.7338], ["O", 0.6749, 0.379, 0.839], ["Al", 0.2834, 0.1893, 0.6284], ["O", 0.8482, 0.5357, 0.4148], ["O", 0.4383, 0.2557, 0.5147], ["O", 0.6297, 0.497, 0.356], ["O", 0.9895, 0.1622, 0.8056], ["O", 0.2663, 0.9196, 0.5035], ["O", 0.2174, 0.6233, 0.6724], ["Al", 0.2595, 0.6079, 0.5974], ["O", 0.2949, 0.7393, 0.434], ["Al", 0.4144, 0.7281, 0.6859], ["O", 0.8864, 0.9404, 0.6941], ["O", 0.3764, 0.0131, 0.3461], ["O", 0.0082, 0.8559, 0.5484], ["Al", 0.2984, 0.301, 0.8552], ["Al", 0.2068, 0.6781, 0.3708], ["O", 0.5029, 0.9872, 0.4462], ["Al", 0.804, 0.0132, 0.552], ["Al", 0.4467, 0.8259, 0.8093], ["Ti", 0.7319, 0.3393, 0.6421], ["O", 0.7317, 0.3808, 0.7242], ["O", 0.1188, 0.275, 0.3414], ["Al", 0.7285, 0.2712, 0.296], ["O", 0.5947, 0.1163, 0.2637], ["Al", 0.2162, 0.7443, 0.8645], ["O", 0.1412, 0.4372, 0.5823], ["Al", 0.0867, 0.6722, 0.6479], ["O", 0.339, 0.5256, 0.2809], ["O", 0.6425, 0.3787, 0.5945], ["O", 0.5616, 0.9472, 0.7617], ["Al", 0.2036, 0.9258, 0.3261], ["Ti", 0.3821, 0.3234, 0.445], ["O", 0.01, 0.8618, 0.4338], ["O", 0.5273, 0.7147, 0.4436], ["Al", 0.1679, 0.5895, 0.7472], ["O", 0.6738, 0.2694, 0.3631], ["Al", 0.6744, 0.2737, 0.7834], ["O", 0.1186, 0.0117, 0.3333], ["O", 0.0768, 0.7532, 0.8921], ["O", 0.6153, 0.6161, 0.2514], ["O", 0.6027, 0.7863, 0.6921], ["O", 0.9298, 0.1353, 0.5967], ["O", 0.3655, 0.7645, 0.3366], ["Al", 0.5655, 0.0134, 0.6126], ["Al", 0.9993, 0.3409, 0.3456], ["O", 0.3825, 0.7936, 0.8853], ["O", 0.0577, 0.2608, 0.5078], ["O", 0.1076, 0.0689, 0.6386], ["O", 0.5716, 0.716, 0.345], ["O", 0.8364, 0.12, 0.7064], ["O", 0.1456, 0.5893, 0.8295], ["Ti", 0.7293, 0.9367, 0.7317], ["O", 0.2953, 0.8581, 0.8102], ["Ti", 0.9341, 0.2519, 0.7602], ["O", 0.3074, 0.9923, 0.721], ["Al", 0.7309, 0.2353, 0.5229], ["O", 0.1874, 0.1242, 0.764], ["Al", 0.4548, 0.9309, 0.2955], ["Al", 0.705, 0.5563, 0.2933], ["O", 0.363, 0.2537, 0.6925], ["Al", 0.0889, 0.8404, 0.4904], ["O", 0.8187, 0.8902, 0.5107], ["O", 0.0623, 0.6733, 0.4846], ["O", 0.0429, 0.8066, 0.6521], ["O", 0.8942, 0.316, 0.2902], ["O", 0.339, 0.6703, 0.5294], ["O", 0.1644, 0.1401, 0.8724], ["Al", 0.2155, 0.356, 0.5418], ["O", 0.8039, 0.266, 0.5953], ["Ti", 0.0588, 0.053, 0.8143], ["O", 0.097, 0.6981, 0.7324], ["O", 0.7711, 0.7382, 0.4079], ["Ti", 0.2669, 0.3303, 0.7314], ["Al", 0.3947, 0.0856, 0.5328], ["H", 0.7875, 0.45, 0.2336], ["H", 0.2364, 0.8327, 0.2359], ["H", 0.6261, 0.088, 0.2322], ["H", 0.5821, 0.5672, 0.2172], ["H", 0.0893, 0.8157, 0.9216], ["H", 0.7708, 0.4604, 0.8363], ["H", 0.0474, 0.5368, 0.8315], ["H", 0.4126, 0.7426, 0.9068]]}, "structure_after_r2scan": {"lattice_angstrom": [[11.46, 0.0, 0.0], [-5.73, 9.924, 0.0], [0.0, 0.0, 24.211]], "sites_fractional": [["Mo", 0.0855, 0.6106, 0.069], ["Se", 0.7549, 0.2807, 0.9994], ["Se", 0.7542, 0.2773, 0.1365], ["Mo", 0.2542, 0.9468, 0.068], ["Se", 0.918, 0.61, 0.0006], ["Se", 0.9201, 0.6126, 0.138], ["Mo", 0.0872, 0.1135, 0.0679], ["Se", 0.7548, 0.7799, 0.9993], ["Se", 0.7545, 0.7813, 0.1366], ["Mo", 0.2545, 0.447, 0.0681], ["Se", 0.9217, 0.1138, 0.9987], ["Se", 0.9213, 0.113, 0.1369], ["Mo", 0.4228, 0.7804, 0.068], ["Se", 0.0875, 0.4466, 0.9994], ["Se", 0.0875, 0.4448, 0.1374], ["Mo", 0.4197, 0.279, 0.0672], ["Se", 0.0864, 0.9456, 0.9997], ["Se", 0.0877, 0.9468, 0.1368], ["Mo", 0.5883, 0.6135, 0.0678], ["Se", 0.2533, 0.2803, 0.9993], ["Se", 0.254, 0.2798, 0.1367], ["Mo", 0.7554, 0.9476, 0.0675], ["Se", 0.422, 0.6132, 0.999], ["Se", 0.422, 0.614, 0.1367], ["Mo", 0.5868, 0.1131, 0.067], ["Se", 0.2526, 0.7773, 0.0011], ["Se", 0.2549, 0.7793, 0.1363], ["Mo", 0.7538, 0.4454, 0.0692], ["Se", 0.4197, 0.1128, 0.9983], ["Se", 0.4206, 0.1132, 0.1363], ["Mo", 0.9201, 0.7788, 0.0685], ["Se", 0.5894, 0.4463, 0.9997], ["Se", 0.585, 0.4442, 0.136], ["Mo", 0.9216, 0.2792, 0.068], ["Se", 0.5887, 0.9469, 0.9988], ["Se", 0.5891, 0.9485, 0.1358], ["O", 0.7992, 0.5887, 0.525], ["Al", 0.4305, 0.5752, 0.7867], ["O", 0.3038, 0.0617, 0.5952], ["O", 0.585, 0.986, 0.3545], ["O", 0.9534, 0.0658, 0.4166], ["Ti", 0.498, 0.6925, 0.2812], ["O", 0.6075, 0.1493, 0.6642], ["Al", 0.686, 0.7338, 0.8268], ["Al", 0.9442, 0.7303, 0.8407], ["O", 0.7981, 0.2356, 0.8005], ["O", 0.6623, 0.933, 0.5932], ["O", 0.4337, 0.6652, 0.6233], ["O", 0.8013, 0.1299, 0.5026], ["O", 0.1032, 0.27, 0.7007], ["O", 0.28, 0.415, 0.8074], ["O", 0.6984, 0.3432, 0.481], ["O", 0.3573, 0.4539, 0.4969], ["O", 0.5907, 0.4878, 0.4565], ["Al", 0.797, 0.7368, 0.5462], ["Al", 0.5484, 0.4242, 0.8414], ["Al", 0.1248, 0.945, 0.604], ["O", 0.9265, 0.5307, 0.6568], ["Al", 0.2467, 0.7456, 0.5061], ["Al", 0.1863, 0.8698, 0.7613], ["O", 0.0208, 0.442, 0.7469], ["O", 0.2931, 0.9065, 0.2648], ["O", 0.386, 0.5102, 0.7168], ["Al", 0.4929, 0.0297, 0.7164], ["Al", 0.5898, 0.6101, 0.3984], ["O", 0.9227, 0.4002, 0.517], ["Al", 0.6646, 0.3992, 0.4082], ["O", 0.2972, 0.3217, 0.5937], ["Al", 0.6138, 0.7544, 0.6147], ["O", 0.401, 0.4617, 0.3896], ["Al", 0.9457, 0.1997, 0.4547], ["O", 0.7809, 0.8917, 0.7938], ["Al", 0.1105, 0.1312, 0.3746], ["O", 0.5209, 0.1589, 0.7662], ["Al", 0.8905, 0.7987, 0.6743], ["O", 0.453, 0.9, 0.663], ["Al", 0.6212, 0.4211, 0.5221], ["O", 0.8077, 0.7308, 0.8682], ["Al", 0.3695, 0.1649, 0.7525], ["O", 0.1194, 0.7641, 0.3579], ["O", 0.1586, 0.5132, 0.3566], ["O", 0.909, 0.5749, 0.8132], ["O", 0.607, 0.6725, 0.5482], ["O", 0.7328, 0.4236, 0.2629], ["Ti", 0.5281, 0.1102, 0.3925], ["O", 0.1833, 0.7128, 0.584], ["O", 0.3573, 0.6907, 0.7602], ["Ti", 0.9224, 0.7065, 0.381], ["Al", 0.8814, 0.8992, 0.4414], ["O", 0.4407, 0.4081, 0.8955], ["O", 0.7811, 0.7626, 0.618], ["O", 0.056, 0.8772, 0.8006], ["Al", 0.4645, 0.6302, 0.5053], ["Al", 0.275, 0.4476, 0.3435], ["O", 0.4859, 0.248, 0.4115], ["Ti", 0.4885, 0.8408, 0.406], ["O", 0.5088, 0.8412, 0.2488], ["O", 0.5846, 0.5647, 0.8005], ["Al", 0.903, 0.5308, 0.4882], ["O", 0.4125, 0.2871, 0.8059], ["O", 0.9295, 0.2976, 0.4076], ["O", 0.5618, 0.1034, 0.5524], ["Al", 0.9824, 0.317, 0.5636], ["O", 0.8757, 0.6883, 0.3102], ["Al", 0.9886, 0.1145, 0.6631], ["O", 0.5279, 0.7307, 0.8295], ["O", 0.8385, 0.6755, 0.7254], ["O", 0.2277, 0.1979, 0.4297], ["Ti", 0.8934, 0.557, 0.734], ["O", 0.6792, 0.385, 0.8403], ["Al", 0.2907, 0.1948, 0.6291], ["O", 0.8562, 0.5409, 0.4155], ["O", 0.447, 0.2624, 0.5153], ["O", 0.6389, 0.5014, 0.3563], ["O", 0.9919, 0.1657, 0.8049], ["O", 0.2751, 0.9265, 0.5041], ["O", 0.224, 0.63, 0.6729], ["Al", 0.2668, 0.6145, 0.5978], ["O", 0.3027, 0.7453, 0.4345], ["Al", 0.4207, 0.733, 0.6866], ["O", 0.894, 0.948, 0.6954], ["O", 0.3827, 0.0159, 0.3487], ["O", 0.017, 0.8636, 0.5484], ["Al", 0.3004, 0.3043, 0.8551], ["Al", 0.2157, 0.6837, 0.3712], ["O", 0.5126, 0.9931, 0.4475], ["Al", 0.8109, 0.0187, 0.552], ["Al", 0.4517, 0.8313, 0.81], ["Ti", 0.7391, 0.3446, 0.6431], ["O", 0.7392, 0.3868, 0.725], ["O", 0.1283, 0.2808, 0.3417], ["Al", 0.737, 0.2758, 0.2967], ["O", 0.5997, 0.1218, 0.2653], ["Al", 0.2218, 0.7505, 0.8661], ["O", 0.1494, 0.4428, 0.5833], ["Al", 0.0936, 0.6786, 0.6481], ["O", 0.3485, 0.5297, 0.2815], ["O", 0.6513, 0.3855, 0.5951], ["O", 0.5671, 0.953, 0.7626], ["Al", 0.212, 0.9309, 0.3265], ["Ti", 0.3907, 0.3294, 0.4457], ["O", 0.0182, 0.8679, 0.4336], ["O", 0.5353, 0.7194, 0.4433], ["Al", 0.1734, 0.5955, 0.7477], ["O", 0.6823, 0.2744, 0.3638], ["Al", 0.6804, 0.2807, 0.7844], ["O", 0.1285, 0.0187, 0.3332], ["O", 0.08, 0.7577, 0.892], ["O", 0.62, 0.6125, 0.2505], ["O", 0.61, 0.7922, 0.6926], ["O", 0.9363, 0.1403, 0.5967], ["O", 0.3755, 0.7701, 0.3378], ["Al", 0.5733, 0.02, 0.6136], ["Al", 0.009, 0.3467, 0.3459], ["O", 0.3892, 0.8001, 0.8856], ["O", 0.0668, 0.2673, 0.5083], ["O", 0.1149, 0.0746, 0.6391], ["O", 0.5835, 0.72, 0.3441], ["O", 0.8402, 0.126, 0.7064], ["O", 0.1511, 0.5956, 0.8303], ["Ti", 0.7344, 0.9432, 0.7326], ["O", 0.2991, 0.8624, 0.8108], ["Ti", 0.9377, 0.2578, 0.7605], ["O", 0.3126, 0.9987, 0.722], ["Al", 0.7395, 0.2427, 0.524], ["O", 0.1925, 0.1325, 0.7642], ["Al", 0.4645, 0.9354, 0.296], ["Al", 0.7136, 0.5601, 0.2934], ["O", 0.3689, 0.2602, 0.6937], ["Al", 0.0977, 0.848, 0.4905], ["O", 0.8257, 0.8958, 0.5107], ["O", 0.0703, 0.6807, 0.4848], ["O", 0.0494, 0.8131, 0.6526], ["O", 0.9026, 0.3205, 0.2908], ["O", 0.3465, 0.6765, 0.5297], ["O", 0.1659, 0.1435, 0.8723], ["Al", 0.2241, 0.3624, 0.5426], ["O", 0.8125, 0.2729, 0.5966], ["Ti", 0.0625, 0.0577, 0.814], ["O", 0.1026, 0.7041, 0.7328], ["O", 0.7799, 0.7427, 0.4086], ["Ti", 0.2704, 0.337, 0.7297], ["Al", 0.4033, 0.0924, 0.5335], ["H", 0.8087, 0.4607, 0.2377], ["H", 0.2506, 0.8404, 0.2361], ["H", 0.6214, 0.1034, 0.229], ["H", 0.5734, 0.5506, 0.2205], ["H", 0.0926, 0.8225, 0.9207], ["H", 0.7746, 0.4658, 0.8379], ["H", 0.0529, 0.5428, 0.833], ["H", 0.4203, 0.7494, 0.9068]]}, "definitions": "The barrier for holes is the channel's valence edge less the insulator's, and that for electrons is the insulator's conduction edge less the channel's. By our own rule, the glass's valence edge passes over one filled level for every 20 anions, which in oxides usually puts it 0.2 to 0.7 eV under the highest, and with nitrogen can put it further. Its conduction edge passes over up to as many empty levels that are spread over fewer than ten atoms.", "run_times": ["r²SCAN and HSE06 on the channel in our DFT code, 2 runs (3 to 12 atoms): 10 to 58 s each on 16 vCPUs (AMD EPYC).", "melt, quench and vibrations of the glass with PET-MAD, 6 runs (117 atoms): 1,139 to 1,204 s each on 4 vCPUs (Intel Xeon).", "r²SCAN relaxation of the glass in our DFT code, 6 runs (117 atoms): 172 to 680 s each on 16 vCPUs (AMD EPYC, Intel Xeon).", "levels of the glass in our DFT code, once with HSE06 and twice with dielectric-dependent PBE0, 6 runs (117 atoms): 210 to 465 s each on 16 vCPUs (AMD EPYC).", "melt and quench of the film with PET-MAD, 16 runs (155 atoms): 1,010 to 2,825 s each on 4 vCPUs (AMD EPYC, Intel Xeon).", "relaxation of the sheet on the film with PET-MAD and D3, 16 runs (191 atoms): 685 to 983 s each on 4 vCPUs (AMD EPYC).", "r²SCAN+rVV10 relaxation of the stack in our DFT code, 16 runs (191 atoms): 87 to 249 s each on 16 vCPUs (AMD EPYC, Intel Xeon)."]}